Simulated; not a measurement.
{"formula": "CdS", "space_group": "R3m", "property": "surface energy and band edges", "of": {"face": "(1 1 -2 0)", "termination": "CdS, with CdS at 2.07 Å beneath it as cut"}, "method": {"name": "r²SCAN+rVV10 on a slab, with HSE06 for the band edges that are marked so", "program": "dft", "known_error": "In our tests on ten faces, ionisation energies were on average 0.4 eV off in HSE06 and 0.8 in r²SCAN, and up to 1.1 and 1.7 too low (MgO), and seven faces' affinities 0.3 and 0.4 eV off on average, and up to 0.9 and 1.2; the surface energy is untested."}, "notes": ["The cut breaks 8.3 Cd–S (2.53 Å) bonds per nm², for the two new faces together.", "The slab is bare and stoichiometric. A learned potential (PET-OMat) chose its cut and starting positions, from which r²SCAN+rVV10 relaxed it, with its middle held. A reconstruction may have been missed.", "The remaining notes are on the crystal's structure and ground state.", "The gap in r²SCAN+rVV10 is typically 20 to 30% too narrow, by our tests."], "values": {"surface_energy_J_per_m2": 0.56, "ionisation_energy_eV": 6.32, "electron_affinity_eV": 4.75, "ionisation_energy_hse06_eV": 6.68, "electron_affinity_hse06_eV": 4.49, "gap_at_face_eV": 1.57, "tensile_surface_stress_averaged_over_directions_N_per_m": 0.2, "outer_atoms_move_out_from_slab_middle_A": {"Cd": -0.45, "S": 0.16}}, "measured": ["Measured on CdS (P63mc): electron affinity 4.8 eV (single crystal, photoemission).", "Measured on CdS (P63mc): electron affinity 4.5 eV.", "Measured on CdS (P63mc): electron affinity 4.5 eV (n-type).", "Measured on CdS (P63mc): ionisation energy 7.21 eV.", "Measured on CdS (phase not stated): ionisation energy 7.26 eV (photothreshold)."], "structure": {"cell": {"a": 4.141, "c": 30.343}, "sites": [["Cd", "3a", 0, 0, 0], ["Cd", "3a", 0, 0, 0.2221], ["Cd", "3a", 0, 0, 0.4444], ["S", "3a", 0, 0, 0.0836], ["S", "3a", 0, 0, 0.3057], ["S", "3a", 0, 0, 0.528]], "relaxed_in": "r²SCAN+rVV10", "starting_structure": "a calculated one from the Alexandria database", "slab": {"atoms": 48, "thickness_A": 16.6, "surface_cell": {"a": 7.17, "b": 10.39, "gamma": 76.7}}}, "ground_state": {"method": "r²SCAN+rVV10", "program": "dft", "energy_above_hull_meV_per_atom": 0, "magnetic_order": "none"}, "run_times": {"this_property": ["The learned potential PET-OMat, first guess at the structure, which DFT may not use (6 atoms): 7 s on 4 vCPUs (AMD EPYC).", "The learned potential PET-OMat, screening and relaxations of candidate slabs, 4 runs (at most 128 atoms): from 48 s (1 face) to 3.4 min (14 faces) on 16 vCPUs, summing to 6.2 min.", "r²SCAN+rVV10 relaxation in a fixed cell, 10 runs (cell with vacuum): from 21 s (48 atoms, 6 k-points, 4 steps) to 3.1 min (72 atoms, 9 k-points, 6 steps) on 16 vCPUs, summing to 9.6 min.", "r²SCAN+rVV10 single point, 24 runs: from 11 s (30 atoms, 10 k-points, cell with vacuum) to 3.5 min (42 atoms, 70 k-points, cell with vacuum) on 16 vCPUs, summing to 24 min.", "r²SCAN+rVV10 single point, 7 runs: from 4 s (6 atoms, 70 k-points) to 24 s (12 atoms, 42 k-points) on 4 vCPUs, summing to 88 s.", "r²SCAN+rVV10 single point with band energies, 5 runs (cell with vacuum): from 72 s (42 atoms, 10 k-points, bands at 21 k-points) to 3.0 min (48 atoms, 6 k-points, bands at 17 k-points) on 16 vCPUs, summing to 11 min.", "r²SCAN+rVV10 single point with band energies, 2 runs (6 atoms, bands at 1 k-point): 3 s (100 k-points) and 3 s (50 k-points) on 4 vCPUs (AMD EPYC).", "HSE06 single point, 6 runs: from 6 s (6 atoms, 100 k-points) to 4.0 min (48 atoms, 4 k-points, cell with vacuum) on 16 vCPUs, summing to 10 min.", "Together these used 16 vCPU-hours.", "These runs were for 6 cuts of its faces together."]}}